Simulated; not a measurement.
{"formula": "Ag6Mo10O33", "space_group": "P-1", "property": "the electronic and static permittivities, Born charges and optical vibrations at Γ", "method": {"name": "the dielectric response, starting from the crystal as relaxed in PBE0", "program": "our DFT code", "run_in": "PBE0", "as_run": ["Our DFT code calculated the response to a field and the vibrations at Γ by perturbation theory in PBE0, for the relaxed crystal. The force constants come from a coarser k-mesh than usual, and are corrected by the change that r²SCAN shows between the two."], "by_quantity": ["birefringence: PBE0, of the electrons alone, at long wavelengths; in size", "refractive index: PBE0, of the electrons alone, at long wavelengths"], "in_general": "Perturbation theory gives the electronic permittivity and, except in most magnets, the Born charges. Where it can't take the ground state's functional, another stands in. Harmonic vibrations give the ions' part. Against measurements, r²SCAN's electronic permittivity was typically 5% off (HSE06's 2%), at worst 31% high or 66% low, and the top frequency 3%. Across 120 crystals, r²SCAN's static permittivity was typically 4% off below 20, and 21% above. Our DFT code gives the electrons' response and force constants. A repeat uses VASP. Our own scripts take slopes where runs give only forces or Berry phases, impose symmetry and sum rules, find the modes, and apply Gonze and Lee's formulas."}, "notes": ["Our DFT code calculated the response to a field and the vibrations at Γ by perturbation theory in PBE0, for the relaxed crystal. The force constants come from a coarser k-mesh than usual, and are corrected by the change that r²SCAN shows between the two."], "values": {"electronic_permittivity": 3.91, "static_permittivity": 14.0, "refractive_index": 1.977, "birefringence": 0.191, "lowest_optical_vibration_at_Γ_in_cm⁻¹": 29, "highest_vibration_at_Γ_without_the_longitudinal_shift_in_cm⁻¹": 1028, "highest_vibration_at_Γ_with_the_longitudinal_shift_in_cm⁻¹": 1029}, "structure": {"cell": {"a": 7.508, "b": 9, "c": 11.542, "alpha": 75.23, "beta": 76.08, "gamma": 71.74}, "sites": [["Ag", "2i", 0.2048, 0.4148, 0.1689], ["Ag", "2i", 0.349, 0.0012, 0.2489], ["Ag", "2i", 0.5085, 0.4084, 0.716], ["Mo", "2i", 0.0711, 0.782, 0.5313], ["Mo", "2i", 0.1538, 0.1914, 0.9463], ["Mo", "2i", 0.1819, -0.0015, 0.6828], ["Mo", "2i", 0.2861, 0.8117, 0.9995], ["Mo", "2i", 0.4299, 0.2155, 0.4671], ["O", "1a", 0, 0, 0], ["O", "2i", 0.0333, -0.0013, 0.379], ["O", "2i", 0.0261, 0.658, 0.6661], ["O", "2i", 0.1069, 0.1586, 0.7523], ["O", "2i", 0.1061, 0.6884, 0.0491], ["O", "2i", 0.1863, 0.1889, 0.0884], ["O", "2i", 0.1891, 0.6616, 0.4313], ["O", "2i", 0.1906, 0.1655, 0.4987], ["O", "2i", 0.2057, 0.841, 0.8023], ["O", "2i", 0.2574, 0.3327, 0.855], ["O", "2i", 0.2919, 0.8342, 0.5504], ["O", "2i", 0.3224, 0.8132, 0.14], ["O", "2i", 0.3476, 0.0044, 0.9128], ["O", "2i", 0.3943, 0.3274, 0.572], ["O", "2i", 0.4002, 0.3508, 0.3341], ["O", "2i", 0.4488, -0.0061, 0.62], ["O", "2i", 0.4827, 0.6776, 0.9441]], "relaxed_in": "PBE0", "starting_structure": "a calculated one from the Materials Project"}, "notes_on_the_results": {"notes": ["Electronic permittivity ε∞, with the ions held: principal values of 3.48, 4.02 and 4.23, with a mean of 3.91. Well below the gap and above the vibrations, the mean gives a refractive index of 1.977, and the birefringence is 0.191.", "Born charges in e, as means over directions, with their range over an element's sites: Ag +1.40 to +1.56, Mo +4.61 to +5.62, O −2.74 to −1.34.", "Static permittivity, with the ions free and the cell held: principal values of 9.09, 13.0 and 19.8, with a mean of 14.0. Of the 10.0 that the ions add to the mean, 1.29 comes from the vibration at 82 cm⁻¹ (kinetic energy 51% Ag, 28% Mo and 21% O) and 0.81 from that at 64 cm⁻¹ (62% Ag, 20% Mo and 17% O). The lowest vibration that adds 0.1 or more is at 43 cm⁻¹ (52% Ag, 29% Mo and 20% O), and adds 0.30. The polar vibrations' mean frequency, weighted by what each adds and taken over inverse squares, is 92 cm⁻¹.", "Optical vibrations at Γ, without the longitudinal shift, run from 29 to 1028 cm⁻¹, and number 144. The lowest one's kinetic energy is 73% Ag and 18% Mo, and the highest one's 89% O and 11% Mo. With the field that a long polar wave brings, the highest frequency in any direction is 1029 cm⁻¹."]}, "run_times": {"this_calculation": ["Our DFT code, PBE0 DFPT Γ-point phonons with their ground state (49 atoms, 8 k-points): 6.0 h on 32 vCPUs (AMD EPYC).", "Our DFT code, r²SCAN DFPT Γ-point phonons with their ground state, 2 runs (49 atoms): 3.6 min (8 k-points) and 7.0 min (24 k-points) on 16 vCPUs (Intel Xeon).", "Our DFT code, PBE0 single point (49 atoms, 8 k-points): 1.8 min on 16 vCPUs (Intel Xeon).", "Our DFT code, PBE0 DFPT permittivity and Born charges with their ground state (49 atoms, 8 k-points): 25 min on 32 vCPUs (Intel Xeon).", "Together these used 210 vCPU-hours."]}}